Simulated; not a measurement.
{"formula": "MgPa2S5", "space_group": "Pbam", "property": "refractive index and optical absorption", "method": {"name": "r²SCAN by independent particles, moved to HSE06's gap, without excitons, local fields, phonons or spin–orbit coupling", "program": "dft", "known_error": "We have no test on magnets, and in our tests on 54 other crystals with direct gaps over 1.2 eV, it missed the refractive index measured below the gap by 3% on average."}, "notes": ["Spin–orbit coupling, which is left out, splits a partly filled f shell, and may change the gap and this spectrum markedly.", "The onsets share the error of HSE06's gap. We have no test on such magnets, and in our tests on four magnetic dioxides of actinides HSE06 missed the measured gap by 0.3 eV on average.", "The remaining notes are on the crystal's structure and ground state.", "Few compounds of Pa have been made, so a missing competing phase is likelier than usual.", "A partly filled 5f shell has several states in r²SCAN, and a calculation can end in one that is up to 0.1 eV per atom above the lowest, with another gap and another ranking of the magnetic orders.", "r²SCAN puts the filled 5f levels of protactinium too high and the empty ones too low, so the real gap may be much wider than r²SCAN's.", "The ground state's two gaps alone don't show whether spin–orbit coupling has inverted the bands.", "r²SCAN can choose the wrong magnetic order, or give one to a crystal that really has none."], "caution": "Some of these results are doubtful; see the notes after them.", "values": {"refractive_index_at_long_wavelengths": 3.93, "electronic_permittivity": 15.4, "refractive_index_at_589_nm": 3.31, "refractive_index_at_589_nm_by_polarisation": {"along a": 3.47, "along b": 3.51, "along c": 2.92}, "birefringence_at_long_wavelengths": 0.901, "birefringence_at_589_nm": 0.593, "abbe_number": null, "onset_of_direct_absorption_at_1_per_μm_eV": 0.67, "onset_above_band_gap_eV": 0.0, "onset_of_direct_absorption_at_10_per_μm_eV": 0.87, "direct_absorption_at_589_nm_per_μm": 12, "efficiency_of_an_ideal_solar_cell_0.5_μm_thick_by_direct_absorption_percent": 21.9}, "structure": {"cell": {"a": 7.549, "b": 11.49, "c": 3.777}, "sites": [["Mg", "2a", 0, 0, 0], ["Pa", "4h", 0.0119, 0.3199, 0.5], ["S", "2c", 0, 0.5, 0], ["S", "4g", 0.1882, 0.8092, 0], ["S", "4h", 0.1634, 0.1001, 0.5]], "relaxed_in": "r²SCAN", "starting_structure": "a calculated one from the Alexandria database"}, "ground_state": {"method": "r²SCAN", "program": "dft", "energy_above_hull_meV_per_atom": 52, "magnetic_order": "antiferromagnetic"}, "notes_on_the_results": {"notes": ["Every transition is moved up by 0.35 eV, which makes the least direct gap 0.67 eV, as in HSE06. That is also its band gap.", "The transition across r²SCAN's least direct gap, at Γ, is weak: its Kane energy 2|p|²/m is 0.10 eV, as a mean over polarisations (0.00 along a, 0.30 along b and 0.00 along c). No transition at that point up to 3.0 eV higher has a mean Kane energy of 1 eV.", "Some polarisation reaches 1 per μm at 0.67 eV, and at 0.76 eV all of them do, a spread of 0.09 eV. By axis, it is first reached at 0.71 eV along a, 0.67 eV along b and 0.76 eV along c.", "Up to 8 eV, the mean ε₂, smoothed by 0.1 eV, has peaks of 16 at 1.1 eV and 9.4 at 3.3 eV.", "Light of 589 nm lies above the direct gap, so the index there is the real part of a complex one, which we haven't tested and which can change fast with the wavelength. The mean index rises by 0.5755 from 656 to 486 nm, for an Abbe number of 4.0, which doesn't count, since the crystal absorbs at or near those wavelengths.", "Sunlight (AM1.5G) offers 61.1 mA/cm² above the band gap of 0.67 eV, of which a film 500 nm thick on a mirror, with no reflection at its front, absorbs 60.6. With only the radiative loss of a perfect absorber with that gap, a film's efficiency would be 21.9%. That is as uncertain as the absorption near the edge.", "The shift exceeds the gap that it corrects, so the strength of the absorption near the edge is uncertain. Where that absorption is strong, the index is uncertain too, even at long wavelengths. In a magnet one shift for all transitions is crude, and those within an ion's own shell, which colour many such crystals, are missing. With Pa, spin–orbit coupling could lower the edge by anything from almost nothing to about 1.2 eV, and no value from this spectrum is corrected for that. If p, d or f levels of Pa form a band edge, spin–orbit coupling mixes them, which can brighten a weak or forbidden transition, though not one that parity forbids, and can shrink the spread between polarisations. r²SCAN misplaces the f levels of Pa, so the transitions from or to them are unreliable.", "The remaining notes are on the crystal's structure and ground state.", "The ground state's moments on protactinium are the spins alone, without the orbital moments that spin–orbit coupling brings. The real moments on protactinium, and their order, may be quite different, or they may vanish."]}, "run_times": {"this_property": ["HSE06 single point with band energies, 5 runs (16 atoms, 30 k-points, spin-polarised): from 11 min (bands at 9 k-points) to 28 min (bands at 21 k-points) on 16 vCPUs, summing to 88 min.", "PBEsol+U single point, 2 runs (16 atoms, 8 k-points, spin-polarised): 26 to 36 s each on 4 vCPUs (Intel Xeon).", "PBEsol+U search for the lowest filling of the orbitals (16 atoms, 8 k-points, spin-polarised, light settings): 93 s on 4 vCPUs (Intel Xeon).", "r²SCAN single point with independent-particle optics, 2 runs (16 atoms, 120 k-points, spin-polarised): 62 s (1 k-point for the optics, 68 empty bands) and 27 min (111 empty bands, k·p interpolation between the k-points) on 16 vCPUs (Intel Xeon).", "Together these used 31 vCPU-hours."]}}